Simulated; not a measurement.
{"formula": "Fe3PtAs4", "space_group": "Pm", "property": "magnetocrystalline anisotropy and orbital moments", "method": {"name": "r²SCAN with spin–orbit coupling, in the projected form, by second variation, summed by tetrahedra, without the spins' canting", "program": "dft", "known_error": "On 20 ferromagnetic metals in our tests, given their measured structures and orders, it had the measured easy direction for 16 and the anisotropy constant within a factor of two for 10, but another order can reverse its sign. r²SCAN has no unique form for spins that can tilt. On 60 random magnets with small cells, in the DFT code but with smearing, older PAW data and coarser k-meshes, the spin–orbit part in its multicollinear form, which we trust less, differed from the projected form's by a median of 21%, and had the other sign for 6."}, "notes": ["In the calculated order, spins are opposed in all of the Fe1–Fe2 pairs at 2.85 Å and in none of the Fe2–Fe3 pairs at 3.00 Å. An element's sites are numbered as they come in the structure. The real crystal's pattern can be another.", "The anisotropy field is 2K/M, the magnetic hardness is √(K/μ₀M²), and the bound on the energy product is for a coercivity as large as that field.", "With so heavy an element, second variation can be a third off a self-consistent result.", "The anisotropy is for 0 K, and includes the dipolar energy. We haven't tested the orbital moments against measurements.", "The remaining notes are on the crystal's structure and ground state.", "r²SCAN puts the magnetic metals Cr, Fe and Co too low in energy beside many of their compounds, so one that has been made can seem unstable, most of all where that element is among its competing phases.", "r²SCAN can give a metal moments that are too large, or that the real one lacks, and can choose the wrong order."], "caution": "The crystal's structure or ground state is in some doubt; see the notes after the results.", "structure": {"cell": {"a": 5.556, "b": 3.549, "c": 6.228, "beta": 89.74}, "sites": [["Fe", "1a", 0, 0, 0], ["Fe", "1a", 0.4997, 0, 0.898], ["Fe", "1b", 0.5133, 0.5, 0.5098], ["Pt", "1b", 0.0143, 0.5, 0.4061], ["As", "1a", 0.3165, 0, 0.2715], ["As", "1a", 0.7971, 0, 0.6289], ["As", "1b", 0.2189, 0.5, 0.788], ["As", "1b", 0.7046, 0.5, 0.1145]], "relaxed_in": "r²SCAN", "starting_structure": "a guess, made by putting other elements into another crystal's structure, and relaxing or resizing it with learned potentials"}, "values": {"anisotropy_constant_MJ_per_m3": 1.17, "anisotropy_energy_meV_per_magnetic_atom": 0.3, "easy_axis": "[0.02 0 1]", "hard_axis": "[1 0 −0.02]", "direction_is_clear_of_the_k_point_error": true, "anisotropy_field_T": 14, "magnetic_hardness_parameter": 5.75, "bound_on_the_energy_product_kJ_per_m3": 9, "spin_magnetisation_T": 0.21, "orbital_moments_μB": {"spins along [0.02 0 1]": {"Fe1": 0.056, "Fe2": 0.053, "Fe3": 0.031, "Pt": 0.004}, "spins along b": {"Fe1": 0.046, "Fe2": 0.048, "Fe3": 0.03, "Pt": 0.002}}}, "ground_state": {"method": "r²SCAN", "program": "dft", "energy_above_hull_meV_per_atom": 166, "magnetic_order": "ferrimagnetic", "kind_of_order_is_decided_in_this_method": false}, "notes_on_the_results": {"notes": ["Spin–orbit coupling is added to the collinear state by second variation. In r²SCAN the spin moments within atomic spheres are Fe1 −2.64, Fe2 2.44, Fe3 2.55, As2 −0.03, As3 −0.05 μB.", "The easiest direction is [0.02 0 1]. Spins along b cost 0.300 meV per magnetic atom more, and along [1 0 −0.02], the hardest, 0.728. The barrier between the first two is K = 1.17 MJ/m³, to within about 0.05 from the k-points and how they are summed.", "In meV per magnetic atom, the energy along b less that along [0.02 0 1] is made of +0.318 from spin–orbit coupling in second variation with smearing, −0.007 from removing the smearing and −0.011 from the dipolar fields between the atoms (without a sample's shape). Half the change in each element's spin–orbit energy is Fe −0.065, Pt +0.226, As +0.148. That splits what two elements cause together equally between them, and would add up to the first part if second order were exact.", "Orbital moments are means over a site's atoms, projected on orthogonalised (Löwdin) atomic orbitals, in second variation, and positive where parallel to the atom's spin.", "The dipolar part is summed over the spin density of the run without spin–orbit coupling. It leaves out each atom's field on itself, taking an atom to be all the points that lie nearest to it. With touching spheres as the atoms, it would be −0.012 meV per magnetic atom, in place of −0.011.", "In its projected form, r²SCAN sees the spin density only along the direction that is being tested, so a tilt of the spins away from that direction has no exchange field. Symmetry lets the spins cant when they lie along some of these directions. The projected form leaves out the energy of that canting, which can exceed the whole anisotropy, and reverse its sign.", "The finest k-mesh has 10,206 points. The directions' energies are summed on it by tetrahedra, which have no smearing but converge more slowly with the k-mesh. The density, the spin and orbital moments and the elements' shares have a Gaussian smearing of 0.1 eV. The PAW data and the cutoff, of 627 eV, are the defaults of the DFT code.", "The remaining notes are on the crystal's structure and ground state.", "The magnetic order is undecided, since the lowest states are too close to rank with confidence.", "Against the structure on which the magnetic orders were first compared, the lowest one's relaxation strains the crystal by up to 1.7% and shifts atoms by up to 0.08 Å."]}, "run_times": {"this_property": ["r²SCAN single point (8 atoms, 378 k-points, spin-polarised): 90 s on 8 vCPUs (Intel Xeon).", "NumPy and SciPy, dipolar sum over the spin density: 3 s on 8 vCPUs (Intel Xeon).", "r²SCAN single point with force-theorem magnetic anisotropy, continued from the converged state, 2 runs (8 atoms, 378 k-points, spin-polarised): 7.1 min (3,024-point k-mesh for the non-self-consistent bands) and 18 min (10,206-point k-mesh for the non-self-consistent bands) on 8 vCPUs (Intel Xeon).", "Together these used 3.5 vCPU-hours."]}}